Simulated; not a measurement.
{"formula": "TlPbPS4", "space_group": "P2_1/m", "property": "orbital make-up of the electronic states", "method": {"name": "r²SCAN+rVV10, with Löwdin's projections of the states", "program": "our DFT code", "known_error": "In our tests on 61 crystals, our DFT code and VASP agreed within 0.05 eV on a centre and 1 point on a share nine times in ten, but another choice of orbitals often changes a share by 10 to 60% of itself, and typically moves a centre by 0.1 eV, or by 0.3 for an early metal's d and 0.7 for a metal's p."}, "notes": ["Our DFT code projects the states on free atoms' orbitals, made orthogonal by Löwdin's method, and our own script averages over energy, so counts and shares are approximate.", "A shell's centre is the mean energy of the middle 80% of its filled states, over all its element's atoms, and its marks are the means around their 10% and 90% points. Its count includes its share of the bonds, so a formally empty shell has one too.", "Energies are from the valence-band top, and states are counted down to −17 eV. A shell may have gaps between its marks, so its centre is a mean and needn't be a level. Weight in a distant band can pull a mark far out, and the centre too.", "The shares of the highest filled and the lowest empty state are means over any states that are degenerate with them. Those within 0.3 eV can differ, since a flatter band nearby can outweigh that state.", "The rest of the states lies in shells that aren't named, such as most elements' outer s, or in no orbital, as between the atoms.", "These states are calculated without spin–orbit coupling, which would split Pb 6p and Tl 6p.", "The remaining notes are on the crystal's structure and ground state.", "The gap in r²SCAN+rVV10 is typically 20 to 30% too narrow, by our tests.", "With spin–orbit coupling a gap in r²SCAN+rVV10 is usually too narrow, so it needn't be nearer the real one than the gap without."], "values": {"filled_shells": {"Tl 6s": {"electrons_per_atom": 1.9, "centre_eV": -3.7, "lower_mark_eV": -5.6, "upper_mark_eV": -0.6}, "Tl 6p": {"electrons_per_atom": 0.9, "centre_eV": null, "lower_mark_eV": null, "upper_mark_eV": -0.8}, "Pb 6s": {"electrons_per_atom": 2.0, "centre_eV": -6.56, "lower_mark_eV": -8.6, "upper_mark_eV": -1.0}, "Pb 6p": {"electrons_per_atom": 1.4, "centre_eV": null, "lower_mark_eV": null, "upper_mark_eV": -1.2}, "P 3p": {"electrons_per_atom": 2.8, "centre_eV": null, "lower_mark_eV": null, "upper_mark_eV": -4.0}, "S 3p": {"electrons_per_atom": 4.5, "centre_eV": -2.19, "lower_mark_eV": -6.0, "upper_mark_eV": -0.4}}, "shares_within_0.3_eV_of_the_valence_band_top_percent": {"S 3p": 85, "Pb 6s": 6, "Tl 6s": 4, "Tl 6p": 1, "Pb 6p": 1, "the rest": 2}, "shares_within_0.3_eV_of_the_conduction_band_bottom_percent": {"S 3p": 25, "Tl 6p": 22, "Pb 6p": 21, "P 3p": 5, "the rest": 26}, "shares_of_the_highest_filled_state_percent": {"S 3p": 81, "Pb 6s": 9, "Tl 6s": 5, "P 3p": 1, "Tl 6p": 1, "the rest": 2}, "shares_of_the_lowest_empty_state_percent": {"Tl 6p": 24, "S 3p": 23, "Pb 6p": 21, "P 3p": 5, "Pb 6s": 1, "the rest": 26}}, "structure": {"cell": {"a": 6.483, "b": 6.576, "c": 8.638, "beta": 108.47}, "sites": [["Tl", "2e", 0.2126, 0.25, 0.4222], ["Pb", "2e", 0.2635, 0.25, 0.9558], ["P", "2e", 0.6941, 0.25, 0.7966], ["S", "2e", 0.8631, 0.25, 0.043], ["S", "2e", 0.8982, 0.25, 0.6596], ["S", "4f", 0.5063, 0.5018, 0.255]], "relaxed_in": "r²SCAN+rVV10", "starting_structure": "a calculated one from the Alexandria database"}, "ground_state": {"method": "r²SCAN+rVV10", "program": "our DFT code", "energy_above_hull_meV_per_atom": 0, "magnetic_order": "none"}, "notes_on_the_results": {"notes": ["Part of Tl 6p lies far down, among the s bands, which pull its lower mark down to −13.6 eV, and can pull its centre too, which comes out at −4.26 eV, so neither is given as a value.", "Part of Pb 6p lies far down, among the s bands, which pull its lower mark down to −12.1 eV, and can pull its centre too, which comes out at −3.52 eV, so neither is given as a value.", "Part of P 3p lies far down, among the s bands, which pull its lower mark down to −12.8 eV, and can pull its centre too, which comes out at −7.59 eV, so neither is given as a value."]}, "run_times": {"this_property": ["Our DFT code, r²SCAN+rVV10 single point with density of states (14 atoms, 48 k-points, 567-point k-mesh for the density of states): 32 s on 16 vCPUs (Intel Xeon)."]}}